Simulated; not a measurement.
{"molecule": "ZrF4(py)", "what": "How tetrafluoro(pyridine)zirconium ionises, takes up an electron and breaks into ions, in the gas", "formula": "C5H5F4NZr", "ligands": {"py": "pyridine"}, "about": "Each species is calculated as one molecule in vacuum, in its lowest form found. Molecules are chosen to fill series, and some have never been made.", "series": ["The ions of MF4(py), in the gas", "The ions of ZrF4L (L neutral), in the gas", "Ions by the loss of F from MF4(py), in the gas", "Ions by the loss of F from ZrF4L (L neutral), in the gas", "Ions by the loss of py from MF4(py), in the gas", "Ions by the loss of L from ZrF4L (L neutral), in the gas"], "method": {"program": "PySCF 2.15.1, with density fitting. Our own code converges most of its orbitals, by direct minimisation, moves the atoms, and does some of its sums in a faster order.", "structures": "Relaxed in ωB97X-D3(BJ) and def2-TZVP (def2-SVP on C and H past 12 atoms), with core potentials beyond Kr, and with diffuse s and p functions for an anion. Differences of its forces gave the harmonic vibrations. Hirshfeld's charges and spins rest on spherical, spin-restricted Hartree–Fock atoms in their ground configurations, with fractional fillings.", "search": "A neutral's shapes, conformers and spins were searched with the learned potential OrbMol-v2, and then with DFT. Each ion was relaxed in its likely spins, first in def2-SVP, from the neutral's structure, from forms that the potential proposed and, with up to 8 atoms, from stretched and bent ones. It's the lowest form that any start reached, even if its bonds changed. Other isomers weren't searched for, and may lie lower. For ZrF4(py)⁺, a low form with other bonds that the search had passed over was then tried in ωB97M-V. Whatever its spin, such a further form is given only if, with the shared terms, it's over 0.05 eV below the first in ωB97M-V, and below it in another functional too.", "energies": "Differences of single points on those structures, with all electrons and scalar relativity (X2C), in x2c-TZVPPall with diffuse s, p and d functions (on H, x2c-TZVPall with a diffuse s). Each electronic state is the lowest found in ωB97X-D3(BJ), and the other methods start from it. Open shells are unrestricted, and so is a singlet where that was found to lower it. The main method is ωB97M-V, whose VV10 term is added after convergence, and B2GP-PLYP is a double hybrid. Each species has the spin that is lowest in ωB97M-V, unless all three other functionals put another lower. PBE0, and r²SCAN more so, tend to spread a hole or an extra electron too widely, which makes such ions too stable. An anion counts only if it holds its electron, in ωB97M-V and at its own structure, since the energy of one that doesn't depends on the basis.", "shared_terms": "Every method's value includes the same spin–orbit shift, from two-component X2C with Boettger's screening, in a split-valence basis, with 30% exact and 70% non-collinear Slater exchange, whose spin part is scaled where a transition metal's spin would otherwise change. In tests that scaling itself lowered a state by up to 0.14 eV (2% of an ionisation energy), and which states had it isn't recorded. The shift can also miss much of a degenerate level's lowering, which matters most in small radicals of heavy metals. Adiabatic values and thresholds are for 0 K, with the same unscaled zero-point energies. Vertical ones have none. An affinity is positive where the anion lies below the neutral.", "neutrals_whose_search_was_refined_in_PBE0-D3(BJ)_in_dft": ["ZrF4(py)", "ZrF4", "pyridine"]}, "checks_against_measurements": ["On 24 measured vertical ionisation energies of transition metals' compounds (d⁰ and d¹⁰ halides and oxides, metallocenes and two carbonyls), ωB97M-V is off by a mean of 0.22 eV (2.3%), which passes the limit of 5% that was set beforehand, as do its trends. It had no case like this one, so this counts as unchecked.", "On 23 measured adiabatic ionisation energies of transition metals' compounds (small oxides, carbonyls, Cp compounds and three monofluorides), ωB97M-V is off by a mean of 0.22 eV (2.9%), which passes the limit of 5% that was set beforehand, as do its trends. It had no case like this one, so this counts as unchecked.", "On 36 measured adiabatic electron affinities of transition metals' compounds (mostly oxides and carbonyls, with only two halides), ωB97M-V is off by a mean of 0.20 eV (9.8%), which passes the limit of 12% that was set beforehand, as do its trends. It had no case like this one, so this counts as unchecked.", "On 14 measured vertical detachment energies (two thirds of them of metal halides' closed-shell anions), ωB97M-V is off by a mean of 0.13 eV (2.7%), but that is too few to judge. It gave no value for 1 more. Its mean signed error is -2.0%, and its largest is 0.22 eV. Its differences between related molecules are 17% off, and 5 of the 5 that are clearly not zero have the right sign. The other methods' mean errors are PBE0-D3(BJ) 11.1% on 14, r²SCAN-D4 15.0% on 14, B2GP-PLYP-D3(BJ) 5.4% on 14, CCSD(T) 1.2% on 14.", "On 16 measured thresholds of dissociative ionisation (of halomethanes, three hydrides and three carbonyls), ωB97M-V is off by a mean of 0.25 eV (2.1%), which passes the limit of 3% that was set beforehand, as do its trends. It had no case like this one, so this counts as unchecked.", "Vertical affinities and the other thresholds have no check of their own."], "check_of_the_search": "120 of these molecules, of up to 25 atoms, were drawn at random and calculated again from other starts, with twice the search. Of 63 main-group ones, 59 kept their ionisation energies and adiabatic affinity within 0.05 eV (about 0.5% of an ionisation energy), and in 1 a value changed by over 0.2 eV or only one search found the ion. Of 57 with a transition metal, 54 kept their ionisation energies and adiabatic affinity within 0.05 eV (about 0.5% of an ionisation energy), and in none a value changed by over 0.2 eV or only one search found the ion.", "check_in_a_second_code": "Psi4 1.11 repeated ωB97M-V's single points for 56 small molecules drawn at random, from its own first guess and with no search for the electronic state. Of 99 adiabatic ionisation energies and affinities, 88 agree within 0.02 eV (about 0.2% of an ionisation energy, or 1% of an affinity), and 9 differ by over 0.1 eV. In 8 of those Psi4's total energies are the higher, as they would be if it stopped in a higher state. The median difference is 0.3 meV. ", "ionisation": {"vertical_ionisation_energy": {"eV": {"ωB97M-V": 10.57, "PBE0-D3(BJ)": 10.55, "r²SCAN-D4": 10.45, "B2GP-PLYP-D3(BJ)": 10.67}, "agreement": "They agree on its sign, and span 0.22 eV (2% of ωB97M-V's).", "of_which_eV": {"spin–orbit": 0.0}}, "adiabatic_ionisation_energy": {"the_ion_is": "loosely held pieces", "eV": {"ωB97M-V": 9.94, "PBE0-D3(BJ)": 9.72, "r²SCAN-D4": 9.6, "B2GP-PLYP-D3(BJ)": 10.01}, "agreement": "They agree on its sign, and span 0.41 eV (4% of ωB97M-V's).", "of_which_eV": {"zero-point": -0.09, "spin–orbit": 0.0}}, "the_ion's_relaxation_from_the_neutral's_structure_in_ωB97M-V_eV": -0.54, "the_orbital_that_is_emptied_in_ωB97M-V": {"percent_on": {"C 2p": 98}, "rms_radius_Å": 1.7, "without_that_electron_it_is_a": "doublet"}, "notes": ["ZrF4(py)⁺ has 1 stretched or broken Zr–N bond (3.77 Å). Without the long bond, its pieces are ZrF4 (Hirshfeld charge +0.07) and C5H5N (Hirshfeld charge +0.93).", "A spectrum is unlikely to show the adiabatic value, since that form is so unlike the neutral, and a barrier may lie between them.", "In the search's def2-SVP, the lowest form with the neutral's bonds is a doublet 0.1 eV higher, which may not be a minimum."]}, "attachment": {"vertical_electron_affinity": {"eV": {"ωB97M-V": 0.33, "PBE0-D3(BJ)": 0.49, "r²SCAN-D4": 0.53, "B2GP-PLYP-D3(BJ)": 0.27}, "agreement": "They agree on its sign, and span 0.26 eV (79% of ωB97M-V's).", "of_which_eV": {"spin–orbit": 0.0}}, "adiabatic_electron_affinity": {"eV": {"ωB97M-V": 0.99, "PBE0-D3(BJ)": 1.07, "r²SCAN-D4": 1.11, "B2GP-PLYP-D3(BJ)": 0.91}, "agreement": "They agree on its sign, and span 0.20 eV (20% of ωB97M-V's).", "of_which_eV": {"zero-point": 0.11, "spin–orbit": 0.0}}, "anion's_vertical_detachment_energy": {"eV": {"ωB97M-V": 1.62, "PBE0-D3(BJ)": 1.71, "r²SCAN-D4": 1.7, "B2GP-PLYP-D3(BJ)": 1.5}, "agreement": "They agree on its sign, and span 0.21 eV (13% of ωB97M-V's).", "of_which_eV": {"spin–orbit": 0.0}}, "the_ion's_relaxation_from_the_neutral's_structure_in_ωB97M-V_eV": -0.54, "the_extra_electron's_orbital_in_the_relaxed_anion_in_ωB97M-V": {"percent_on": {"C 2p": 72, "N 2p": 20, "Zr 4d": 4}, "rms_radius_Å": 2.1, "without_that_electron_it_is_a": "singlet"}}, "breaking": {"a_threshold_is": "The least energy that an electron has to bring, for two parts at rest in their lowest forms. An ion can appear later than that, since no barrier or rate of breaking is calculated, and attachment happens only at the molecule's resonances, which aren't calculated either. A negative threshold means that the step gives out energy. To break a bond into neutrals or an ion pair, an electron usually has to excite the molecule first, which can take several eV more than the energy given. Only the breaks that are listed were calculated, and another, such as one within a ligand or the loss of H2 or HX, may need less.", "breaks": [{"parts": [{"species": "ZrF3(py)", "name": "trifluoro(pyridine)zirconium", "spins": {"ZrF3(py)": "doublet", "ZrF3(py)⁺": "singlet", "ZrF3(py)⁻": "singlet"}, "in_ωB97M-V_eV": {"adiabatic ionisation energy": 5.52, "adiabatic electron affinity, to ZrF3(py)⁻ (rearranged)": 1.68}, "notes": ["ZrF3(py)⁻ has 1 new Zr–C contact at a bonding distance (2.22 Å).", "In the search's def2-SVP, the lowest form with the neutral's bonds is a singlet 0.9 eV higher, which may not be a minimum."]}, {"species": "F", "name": "fluorine atom", "spins": {"F": "doublet", "F⁺": "triplet", "F⁻": "singlet"}, "in_ωB97M-V_eV": {"adiabatic ionisation energy": 17.43, "adiabatic electron affinity": 3.34}}], "thresholds": [{"bond dissociation energy at 0 K": "ZrF4(py) → ZrF3(py) + F", "eV": {"ωB97M-V": 6.62, "PBE0-D3(BJ)": 6.26, "r²SCAN-D4": 6.35, "B2GP-PLYP-D3(BJ)": 6.68}, "agreement": "They agree on its sign, and span 0.42 eV (6% of ωB97M-V's).", "of_which_eV": {"zero-point": -0.16, "spin–orbit": 0.0}}, {"dissociative ionisation": "e⁻ + ZrF4(py) → ZrF3(py)⁺ + F + 2 e⁻", "eV": {"ωB97M-V": 12.15, "PBE0-D3(BJ)": 11.95, "r²SCAN-D4": 12.11, "B2GP-PLYP-D3(BJ)": 12.11}, "agreement": "They agree on its sign, and span 0.20 eV (2% of ωB97M-V's).", "of_which_eV": {"zero-point": -0.05, "spin–orbit": 0.0}, "dissociation_energy_of_ZrF4(py)⁺_into_these_in_ωB97M-V_eV": 2.21}, {"dissociative ionisation": "e⁻ + ZrF4(py) → ZrF3(py) + F⁺ + 2 e⁻", "eV": {"ωB97M-V": 24.05, "PBE0-D3(BJ)": 23.69, "r²SCAN-D4": 23.87, "B2GP-PLYP-D3(BJ)": 24.05}, "agreement": "They agree on its sign, and span 0.36 eV (1% of ωB97M-V's).", "of_which_eV": {"zero-point": -0.16, "spin–orbit": 0.0}, "dissociation_energy_of_ZrF4(py)⁺_into_these_in_ωB97M-V_eV": 14.11}, {"dissociative attachment": "e⁻ + ZrF4(py) → ZrF3(py)⁻ (rearranged) + F", "eV": {"ωB97M-V": 4.95, "PBE0-D3(BJ)": 4.76, "r²SCAN-D4": 4.93, "B2GP-PLYP-D3(BJ)": 4.95}, "agreement": "They agree on its sign, and span 0.19 eV (4% of ωB97M-V's).", "of_which_eV": {"zero-point": -0.19, "spin–orbit": 0.0}, "dissociation_energy_of_ZrF4(py)⁻_into_these_in_ωB97M-V_eV": 5.93}, {"dissociative attachment": "e⁻ + ZrF4(py) → ZrF3(py) + F⁻", "eV": {"ωB97M-V": 3.29, "PBE0-D3(BJ)": 3.04, "r²SCAN-D4": 3.06, "B2GP-PLYP-D3(BJ)": 3.33}, "agreement": "They agree on its sign, and span 0.29 eV (9% of ωB97M-V's).", "of_which_eV": {"zero-point": -0.16, "spin–orbit": 0.0}, "dissociation_energy_of_ZrF4(py)⁻_into_these_in_ωB97M-V_eV": 4.28}, {"ion pair": "e⁻ + ZrF4(py) → ZrF3(py)⁺ + F⁻ + e⁻", "eV": {"ωB97M-V": 8.81, "PBE0-D3(BJ)": 8.73, "r²SCAN-D4": 8.82, "B2GP-PLYP-D3(BJ)": 8.76}, "agreement": "They agree on its sign, and span 0.09 eV (1% of ωB97M-V's).", "of_which_eV": {"zero-point": -0.05, "spin–orbit": 0.0}}]}, {"parts": [{"species": "ZrF4", "name": "zirconium tetrafluoride", "spins": {"ZrF4": "singlet", "ZrF4⁺": "doublet", "ZrF4⁻": "doublet"}, "in_ωB97M-V_eV": {"adiabatic ionisation energy": 13.81, "adiabatic electron affinity": 0.55}}, {"species": "pyridine", "name": "pyridine", "spins": {"pyridine": "singlet", "pyridine⁺": "doublet"}, "in_ωB97M-V_eV": {"adiabatic ionisation energy": 9.12}, "notes": ["No form of pyridine⁻ was found that holds its electron and lies less than 1 eV above pyridine, in ωB97X-D3(BJ) and without zero-point energy."]}], "thresholds": [{"bond dissociation energy at 0 K": "ZrF4(py) → ZrF4 + pyridine", "eV": {"ωB97M-V": 1.06, "PBE0-D3(BJ)": 1.01, "r²SCAN-D4": 1.04, "B2GP-PLYP-D3(BJ)": 1.14}, "agreement": "They agree on its sign, and span 0.13 eV (12% of ωB97M-V's).", "of_which_eV": {"zero-point": -0.07, "spin–orbit": 0.0}}, {"dissociative ionisation": "e⁻ + ZrF4(py) → ZrF4⁺ + pyridine + 2 e⁻", "eV": {"ωB97M-V": 14.87, "PBE0-D3(BJ)": 14.66, "r²SCAN-D4": 14.5, "B2GP-PLYP-D3(BJ)": 15.17}, "agreement": "They agree on its sign, and span 0.67 eV (5% of ωB97M-V's).", "of_which_eV": {"zero-point": -0.08, "spin–orbit": 0.0}, "dissociation_energy_of_ZrF4(py)⁺_into_these_in_ωB97M-V_eV": 4.93}, {"dissociative ionisation": "e⁻ + ZrF4(py) → ZrF4 + pyridine⁺ + 2 e⁻", "eV": {"ωB97M-V": 10.18, "PBE0-D3(BJ)": 9.96, "r²SCAN-D4": 9.86, "B2GP-PLYP-D3(BJ)": 10.27}, "agreement": "They agree on its sign, and span 0.41 eV (4% of ωB97M-V's).", "of_which_eV": {"zero-point": -0.12, "spin–orbit": 0.0}, "dissociation_energy_of_ZrF4(py)⁺_into_these_in_ωB97M-V_eV": 0.24}, {"dissociative attachment": "e⁻ + ZrF4(py) → ZrF4⁻ + pyridine", "eV": {"ωB97M-V": 0.51, "PBE0-D3(BJ)": 0.46, "r²SCAN-D4": 0.47, "B2GP-PLYP-D3(BJ)": 0.58}, "agreement": "They agree on its sign, and span 0.12 eV (24% of ωB97M-V's).", "of_which_eV": {"zero-point": -0.11, "spin–orbit": 0.0}, "dissociation_energy_of_ZrF4(py)⁻_into_these_in_ωB97M-V_eV": 1.5}, {"ion pair": "e⁻ + ZrF4(py) → ZrF4⁻ + pyridine⁺ + e⁻", "eV": {"ωB97M-V": 9.63, "PBE0-D3(BJ)": 9.4, "r²SCAN-D4": 9.28, "B2GP-PLYP-D3(BJ)": 9.71}, "agreement": "They agree on its sign, and span 0.43 eV (4% of ωB97M-V's).", "of_which_eV": {"zero-point": -0.16, "spin–orbit": 0.0}}]}], "notes": ["In ωB97M-V the lowest dissociative ionisation here is e⁻ + ZrF4(py) → ZrF4 + pyridine⁺ + 2 e⁻, at 10.18 eV. It's the lowest in the other methods too.", "In ωB97M-V the lowest dissociative attachment here is e⁻ + ZrF4(py) → ZrF4⁻ + pyridine, at 0.51 eV. It's the lowest in the other methods too."]}, "structures": [{"species": "ZrF4(py)", "spin": "singlet", "in_ωB97X-D3(BJ)": {"parts": [{"part": "Zr", "count": 1, "Hirshfeld_charge_e": 0.88}, {"part": "F", "count": 3, "distances_Å": {"Zr–F": 1.927}, "Hirshfeld_charge_e": -0.29}, {"part": "F", "count": 1, "distances_Å": {"Zr–F": 1.916}, "Hirshfeld_charge_e": -0.29}, {"part": "py", "count": 1, "distances_Å": {"Zr–N": 2.427}, "Hirshfeld_charge_e": 0.27}], "angles_degrees": {"F–Zr–F": [98, 99, 100, 115, 116, 122], "F–Zr–N": [80, 82, 177]}, "zero_point_energy_eV": 2.725, "atoms_Å": "Zr 0.000 0.000 0.000; F -0.949 1.405 -0.915; F -0.896 -1.694 0.024; F 1.162 0.368 1.496; F 1.347 -0.342 -1.321; C -1.393 0.372 2.992; C -2.358 0.557 3.977; C -3.645 0.932 3.590; C -3.915 1.112 2.234; C -2.889 0.907 1.317; N -1.656 0.540 1.690; H -0.367 0.089 3.240; H -2.099 0.409 5.027; H -4.427 1.085 4.338; H -4.906 1.409 1.884; H -3.045 1.047 0.244"}}, {"species": "ZrF4(py)⁺", "spin": "doublet", "⟨S²⟩_in_ωB97M-V": 0.76, "starts_relaxed": {"by the learned potential": 24, "by DFT": 3}, "in_ωB97X-D3(BJ)": {"parts": [{"part": "Zr", "count": 1, "Hirshfeld_charge_e": 1.08, "Hirshfeld_spin": 0.01}, {"part": "F", "count": 2, "distances_Å": {"Zr–F": 1.884}, "Hirshfeld_charge_e": -0.24, "Hirshfeld_spin": 0.0}, {"part": "F", "count": 2, "distances_Å": {"Zr–F": 1.919}, "Hirshfeld_charge_e": -0.27, "Hirshfeld_spin": 0.0}, {"part": "py", "count": 1, "distances_Å": {"Zr–N": 3.767}, "Hirshfeld_charge_e": 0.93, "Hirshfeld_spin": 0.98}], "angles_degrees": {"F–Zr–F": [99, 110, 111, 113], "F–Zr–N": [47, 52, 121, 126]}, "zero_point_energy_eV": 2.631, "atoms_Å": "Zr 0.000 0.000 0.000; F 0.498 1.509 -1.012; F -1.854 -0.428 -0.246; F -0.030 0.401 1.878; F 1.085 -1.504 -0.333; C -2.334 0.163 3.846; C -3.361 0.037 4.790; C -4.630 -0.362 4.358; C -4.880 -0.634 3.009; C -3.834 -0.501 2.087; N -2.701 -0.121 2.622; H -1.300 0.464 4.042; H -3.142 0.254 5.839; H -5.439 -0.464 5.087; H -5.863 -0.946 2.648; H -3.887 -0.681 1.008"}}, {"species": "ZrF4(py)⁻", "spin": "doublet", "⟨S²⟩_in_ωB97M-V": 0.77, "starts_relaxed": {"by the learned potential": 24, "by DFT": 3}, "in_ωB97X-D3(BJ)": {"parts": [{"part": "Zr", "count": 1, "Hirshfeld_charge_e": 0.79, "Hirshfeld_spin": 0.05}, {"part": "F", "count": 2, "distances_Å": {"Zr–F": 1.95}, "Hirshfeld_charge_e": -0.33, "Hirshfeld_spin": 0.0}, {"part": "F", "count": 2, "distances_Å": {"Zr–F": 1.982}, "Hirshfeld_charge_e": -0.33, "Hirshfeld_spin": 0.0}, {"part": "py", "count": 1, "distances_Å": {"Zr–N": 2.177}, "Hirshfeld_charge_e": -0.48, "Hirshfeld_spin": 0.94}], "angles_degrees": {"F–Zr–F": [92, 118, 173], "F–Zr–N": [86, 121]}, "zero_point_energy_eV": 2.614, "atoms_Å": "Zr 0.000 0.000 0.000; F -0.171 0.134 1.937; F 1.232 -1.331 -0.715; F -1.532 -1.253 -0.111; F 1.395 1.407 -0.038; C -0.654 2.525 -1.784; C -1.352 3.348 -2.627; C -2.646 2.991 -3.105; C -3.148 1.739 -2.646; C -2.416 0.947 -1.801; N -1.142 1.292 -1.330; H 0.337 2.792 -1.414; H -0.887 4.294 -2.925; H -3.216 3.635 -3.778; H -4.134 1.381 -2.961; H -2.793 -0.013 -1.447"}}], "run_times": ["ωB97X-D3(BJ) relaxations of a neutral species, with its vibrations, and its single points in four functionals and with spin–orbit coupling, and its ions at that structure, its Hartree–Fock orbitals and its dipole in small fields, in PySCF (16 atoms): 885 s on 16 vCPUs (AMD EPYC).", "search over the ions' shapes, conformers and spins, with the learned potential OrbMol-v2, 4 runs (5 to 16 atoms): 17 to 63 s each on 4 vCPUs (AMD EPYC).", "ωB97X-D3(BJ) relaxations of a cation, with its vibrations, and its single points in four functionals and with spin–orbit coupling, in PySCF (16 atoms): 1,198 s on 16 vCPUs (AMD EPYC).", "ωB97X-D3(BJ) relaxations of an anion, with its vibrations, and its single points in four functionals and with spin–orbit coupling, in PySCF (16 atoms): 1,290 s on 16 vCPUs (AMD EPYC).", "ωB97X-D3(BJ) relaxations of a cation, with a single point in ωB97M-V, in PySCF (16 atoms): 117 s on 8 vCPUs (AMD EPYC).", "search over shapes, conformers and spins, with the learned potential OrbMol-v2 (15 atoms): 37 s on 4 vCPUs (AMD EPYC).", "ωB97X-D3(BJ) relaxations of a neutral species, with its vibrations, and its single points in four functionals and with spin–orbit coupling, and its ions at that structure, its Hartree–Fock orbitals and its dipole in small fields, in PySCF (15 atoms): 2,455 s on 8 vCPUs (AMD EPYC).", "ωB97X-D3(BJ) relaxations of a cation, with its vibrations, and its single points in four functionals and with spin–orbit coupling, in PySCF (15 atoms): 910 s on 8 vCPUs (AMD EPYC).", "ωB97X-D3(BJ) relaxations of an anion, with its vibrations, and its single points in four functionals and with spin–orbit coupling, in PySCF (15 atoms): 1,641 s on 8 vCPUs (AMD EPYC).", "ωB97X-D3(BJ) relaxations of a neutral species, with its vibrations, and its single points in four functionals and with spin–orbit coupling, and its ions at that structure, its Hartree–Fock orbitals and its dipole in small fields, in PySCF, 3 runs (1 to 11 atoms): 14 to 590 s each on 4 vCPUs (AMD EPYC).", "ωB97X-D3(BJ) relaxations of a cation, with its vibrations, and its single points in four functionals and with spin–orbit coupling, in PySCF, 3 runs (1 to 11 atoms): 10 to 1,861 s each on 4 vCPUs (AMD EPYC, Intel Xeon).", "ωB97X-D3(BJ) relaxations of an anion, with its vibrations, and its single points in four functionals and with spin–orbit coupling, in PySCF, 2 runs (1 to 5 atoms): 13 to 472 s each on 4 vCPUs (AMD EPYC).", "ωB97X-D3(BJ) relaxations of an anion, in PySCF (11 atoms): 216 s on 4 vCPUs (AMD EPYC)."]}